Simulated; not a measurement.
{"formula": "CdSnAs2", "space_group": "I-42d", "property": "lattice thermal conductivity", "of": {"temperature_K": 600}, "method": {"name": "the phonons' Boltzmann equation with three-phonon, four-phonon and isotope scattering but none by electrons, and wave-like tunnelling between branches, on forces from r²SCAN+rVV10", "program": "The DFT code, phono3py 4.13 and FourPhonon 1.3, with our own scripts for the force constants", "known_error": "In our test of r²SCAN near 300 K on 44 crystals that are bonded in three dimensions, it lay typically 13% above single crystals' measured values and 50% above polycrystals', and one in ten was off by a factor of 2. None of those was a metal or a magnet, or held hydrogen."}, "notes": ["The crystal is taken as perfectly ordered, and any mixing of its elements on one kind of site, as in a solid solution, would usually lower the conductivity, and greatly if their masses differ widely.", "The conductivity is a mean over directions, for the perfect lattice as it is at 0 K, whether or not that survives to this temperature.", "The force constants were fitted to the forces in 140 randomly displaced supercells, without the long-range forces of Born charges, which need a gap.", "The strongest bonds set the cubic forces' share, which says little of a loosely held atom.", "The carriers' medians are weighted by the heat that each mode carries, and that of the free path needn't be the product of the other two. These medians follow whichever modes still carry the heat, so more scattering can raise them.", "Branches are counted from the lowest at each wavevector.", "The phonons' mesh has 1,210 wavevectors, and a listed mode's share of the heat is that of all its equivalent wavevectors together. The modes nearest Γ also stand for the longer waves that the mesh misses, so their shares, and those of the lowest frequencies, depend on the mesh. The four-phonon rates are sampled at random, so the lifetime and share of a mode that is scattered mostly that way can be far off.", "Tunnelling between branches is in the conductivity, and is left out of the shares of the heat and of the medians. Tunnelling isn't calculated again for any figure in grains, with one isotope or without four-phonon scattering.", "The grains' walls are taken to scatter every phonon.", "The heat capacity and the diffusivity too are the vibrations' alone.", "The supercells' electrons are smeared by 0.2 eV, which weakens any anomaly that comes from the Fermi surface.", "Wavevectors q are in the reciprocal axes of the conventional cell.", "The values leave out spin–orbit coupling."], "caution": "The crystal's structure or ground state is in some doubt; see the notes after the results.", "structure": {"cell": {"a": 6.116, "c": 11.964}, "sites": [["Cd", "4a", 0, 0, 0], ["Sn", "4b", 0, 0, 0.5], ["As", "8d", 0.2541, 0.25, 0.125]], "relaxed_in": "r²SCAN+rVV10", "starting_structure": "a calculated one from the Materials Project"}, "values": {"conductivity_W_per_m_K": 3.4, "conductivity_by_axis_W_per_m_K": {"a": 3.4, "b": 3.4, "c": 3.4}, "isotopically_pure_conductivity_W_per_m_K": 3.4, "conductivity_in_100_nm_grains_W_per_m_K": 1.8, "lattice_thermal_diffusivity_mm2_per_s": 2.3, "isochoric_heat_capacity_MJ_per_m3_K": 1.46, "heat_carriers": {"median_free_path_nm": 94, "median_speed_km_per_s": 2.1, "median_lifetime_ps": 44, "percent_of_heat_capacity_that_carries_half_the_heat": 0.48}, "frequency_below_which_heat_is_carried_cm-1": {"50%": 28, "90%": 79}, "percent_of_heat_by_frequency_cm-1": {"0 to 20": 34, "20 to 40": 41, "40 to 60": 9, "60 to 80": 6, "80 to 100": 3, "100 to 120": 4, "over 120": 2}, "percent_of_heat_by_branch": {"1": 30, "2": 30, "3": 17, "4": 1, "5": 3, "6": 3, "7 to 24": 16}, "modes_that_carry_the_most_heat": [{"branch": 3, "at": "q = (1/11, 0, 0)", "equivalent_wavevectors": 4, "frequency_cm-1": 19, "speed_km_per_s": 3.7, "lifetime_ps": 120, "percent_of_heat": 5.5}, {"branch": 2, "at": "q = (1/11, 0, 0)", "equivalent_wavevectors": 4, "frequency_cm-1": 12, "speed_km_per_s": 2.3, "lifetime_ps": 260, "percent_of_heat": 4.6}, {"branch": 1, "at": "q = (1/11, 0, 0)", "equivalent_wavevectors": 4, "frequency_cm-1": 11, "speed_km_per_s": 2.3, "lifetime_ps": 230, "percent_of_heat": 4.1}, {"branch": 2, "at": "q = (1/11, 0, 1/5)", "equivalent_wavevectors": 8, "frequency_cm-1": 18, "speed_km_per_s": 2.3, "lifetime_ps": 100, "percent_of_heat": 3.2}, {"branch": 3, "at": "q = (1/11, 0, 1/5)", "equivalent_wavevectors": 8, "frequency_cm-1": 30, "speed_km_per_s": 3.9, "lifetime_ps": 31, "percent_of_heat": 2.9}, {"branch": 3, "at": "q = (0, 0, 1/5)", "equivalent_wavevectors": 2, "frequency_cm-1": 21, "speed_km_per_s": 3.7, "lifetime_ps": 110, "percent_of_heat": 2.8}, {"branch": 3, "at": "q = (1/11, 1/11, 0)", "equivalent_wavevectors": 4, "frequency_cm-1": 29, "speed_km_per_s": 3.9, "lifetime_ps": 62, "percent_of_heat": 2.8}, {"branch": 2, "at": "q = (0, 0, 1/5)", "equivalent_wavevectors": 2, "frequency_cm-1": 13, "speed_km_per_s": 2.3, "lifetime_ps": 240, "percent_of_heat": 2.4}], "heat_capacity_weighted_anharmonic_linewidth_percent_of_frequency": 3.1, "cubic_forces_at_classical_thermal_displacements_percent_of_harmonic": 27, "four_phonon_percent_of_heat_carrying_phonons_scattering": 33, "tunnelling_percent_of_conductivity": 4}, "measured": ["The measured thermal conductivity of the lattice is 7.5 W/(m K), at 300 K, on a polycrystal (quoted by Parker and Singh, arXiv:1203.1802, 2012).", "Defects scatter too, so a real sample's value tends to lie below a perfect crystal's."], "ground_state": {"method": "r²SCAN+rVV10", "program": "dft", "energy_above_hull_meV_per_atom": 0, "magnetic_order": "none"}, "notes_on_the_results": {"notes": ["In r²SCAN+rVV10 the crystal has no gap, or one of under 0.1 eV. Heat that electrons carry, which is most of a good metal's, is left out, and so is their scattering of phonons. In our test, InAs, InSb and black phosphorus, whose calculated gaps are under 0.1 eV, came within 13% of their measured conductivities. Cu, TiC and θ-TaN came within 15% of the lattice's part in published calculations that have that scattering, but W was 4 times as high. Al was about 2 to 3.5 times as high as published even without it. TiN, HfN, TaC and NbC, which were checked for their high values, were 4 to 9 times as high as published lattice parts.", "The conductivity would be 61% higher without four-phonon scattering, and unchanged in the relaxation-time approximation.", "Our own correction for the longest sound waves, which phono3py's mesh samples poorly, gives 15% of the conductivity.", "A separate calculation of its harmonic spectrum, by frozen waves, found no imaginary mode at its own wavevectors.", "The remaining notes are on the crystal's structure and ground state.", "The ground state's bands, in r²SCAN+rVV10, touch or overlap only slightly, and that functional can close a real gap."]}, "run_times": {"this_property": ["Drawing of randomly displaced supercells: 1 s on 4 vCPUs (AMD EPYC).", "r²SCAN+rVV10 single point, 144 runs: from 12 s (24 atoms, 32 k-points) to 75 s (40 atoms, 60 k-points) on 16 vCPUs (AMD EPYC), summing to 66 min.", "phono3py and FourPhonon, phonon Boltzmann transport with three-phonon scattering and randomly sampled four-phonon processes, after a fit of force constants to given forces (8 atoms, 1,210 three-phonon q-points): 2.4 min on 16 vCPUs (Intel Xeon).", "Together these used 18 vCPU-hours."]}}